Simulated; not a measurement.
{"formula": "Cu2HfS3", "space_group": "P2_1/m", "property": "dielectric response", "method": {"name": "r²SCAN perturbation theory, at 0 K", "program": "dft", "known_error": "In our tests against measurements, in r²SCAN, electronic permittivities over 5, in transition metals' compounds, were typically 16% too high (12 crystals), and static ones under 20 in those compounds were 13% off (10, mostly measured at room temperature)."}, "notes": ["In our tests on crystals that have gaps under 1.5 eV and no Pb or Bi, the electronic permittivity was up to 40% off.", "Our six compounds of Cu had electronic permittivities 15 to 38% too high.", "The indices and the reflectance, at normal incidence, hold well below the gap and above the vibrations, and the polarisability is by Clausius and Mossotti's relation. A single permittivity is a mean over directions, and the single index and the reflectance follow from the mean electronic permittivity. The principal indices are listed lowest first, and the birefringence is their spread.", "Tensors have x along a and y in the plane of a and b, and a Born tensor is that of the atom at its site's listed position, with a row for each direction of the field. An element's sites are numbered in the structure's order.", "The listed frequencies are harmonic, at Γ and transverse, with each degenerate set given once. Stability away from Γ wasn't calculated.", "The values leave out spin–orbit coupling.", "The remaining notes are on the crystal's structure and ground state.", "r²SCAN puts Cu's and Ag's filled d levels too high, so such a compound's gap is typically 0.6 to 1.1 eV too narrow, and can close."], "caution": "Some of these results are doubtful; see the notes after them.", "structure": {"cell": {"a": 6.153, "b": 3.68, "c": 10.117, "beta": 94.22}, "sites": [["Cu", "2e", 0.0537, 0.25, 0.413], ["Cu", "2e", 0.6433, 0.25, 0.2571], ["Hf", "2e", 0.9876, 0.25, 0.8285], ["S", "2e", 0.2062, 0.25, 0.627], ["S", "2e", 0.2773, 0.25, 0.2483], ["S", "2e", 0.7803, 0.25, 0.0539]], "relaxed_in": "r²SCAN", "starting_structure": "a guess, made by putting other elements into another crystal's structure, and relaxing or resizing it with learned potentials"}, "values": {"static_permittivity": 16.8, "electronic_permittivity": 8.85, "ionic_permittivity": 7.97, "refractive_index": 2.98, "principal_refractive_indices": [2.869, 2.979, 3.075], "birefringence": 0.206, "reflectance_below_the_gap": 0.247, "electronic_polarisability_Å3_per_formula_unit": 19.7, "static_permittivity_tensor": [[9.9, 0, -0.25], [0, 25.6, 0], [-0.25, 0, 14.9]], "electronic_permittivity_tensor": [[8.24, 0, 0.09], [0, 9.46, 0], [0.09, 0, 8.86]], "born_charges_e": [{"site": "Cu1", "mean": 0.52, "tensor": [[0.42, 0, 0.04], [0, 0.69, 0], [0.34, 0, 0.44]]}, {"site": "Cu2", "mean": 0.61, "tensor": [[0.56, 0, 0.33], [0, 0.56, 0], [0.08, 0, 0.72]]}, {"site": "Hf", "mean": 5.05, "tensor": [[3.3, 0, 0.17], [0, 6.69, 0], [-0.95, 0, 5.17]]}, {"site": "S1", "mean": -1.75, "tensor": [[-1.28, 0, 0.23], [0, -1.69, 0], [0.41, 0, -2.27]]}, {"site": "S2", "mean": -1.93, "tensor": [[-1.49, 0, -0.49], [0, -3.22, 0], [-0.39, 0, -1.08]]}, {"site": "S3", "mean": -2.5, "tensor": [[-1.51, 0, -0.28], [0, -3.04, 0], [0.5, 0, -2.97]]}], "infrared_active_frequencies_cm-1": [37, 74, 76, 116, 132, 153, 167, 225, 238, 239, 252, 262, 290, 346, 398], "permittivity_that_each_adds": [0.0, 0.64, 0.05, 0.72, 0.13, 0.01, 4.68, 0.07, 0.0, 0.01, 0.86, 0.44, 0.27, 0.05, 0.05], "other_optical_frequencies_cm-1": [54, 54, 60, 89, 97, 98, 100, 122, 155, 189, 235, 244, 255, 271, 278, 327, 345, 396], "highest_polar_longitudinal_frequency_cm-1": 401}, "ground_state": {"method": "r²SCAN", "program": "dft", "energy_above_hull_meV_per_atom": 0, "magnetic_order": "none"}, "notes_on_the_results": {"notes": ["The k-mesh may be coarse for the vibrations. It wasn't refined further, since a small error in their forces would change the static permittivity by under 4%.", "The least direct gap is only 0.81 eV in r²SCAN, whose gaps are usually too narrow, so the electronic permittivity and the figures that grow with it may be too large. In our tests r²SCAN's ε∞ was 7% above measurement in GaAs, but 29% in Cu₂O, whose band edge has d states.", "Of the 7.97 that the ions add to the mean permittivity, 4.68 comes from the vibration at 167 cm⁻¹ (kinetic energy 76% S and 21% Hf), 0.86 from that at 252 cm⁻¹ (76% S and 17% Cu) and 0.72 from that at 116 cm⁻¹ (64% Cu and 32% Hf). The lowest vibration that adds 0.1 or more is at 74 cm⁻¹ (77% Cu and 14% Hf), and adds 0.64. The polar vibrations' mean frequency, weighted by what each adds and taken over inverse squares, is 145 cm⁻¹.", "The lowest optical vibration's kinetic energy is 77% Cu and 20% Hf, and the highest one's 92% S.", "The structure's symmetry forbids piezoelectricity."]}, "run_times": {"this_property": ["r²SCAN DFPT Γ-point phonons, permittivity and Born charges with their ground state (12 atoms, 100 k-points, further k-points of its own for the field's response): 2.6 min on 16 vCPUs (Intel Xeon)."]}}